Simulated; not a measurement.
{"formula": "Li3NbO4", "space_group": "I-43m", "property": "point defect", "of": {"defect": "N on O's site", "site": ["O", "8c", 0.1134, 0.1134, 0.1134]}, "method": {"name": "HSE06 supercell at one k-point, with the atoms relaxed from where r²SCAN left them after a search in PBEsol, and corrected for its size", "program": "VASP 6.6.1, with our DFT code for the band gap and the permittivities, and pydefect 0.10.1 for the correction", "known_error": "Only two deep acceptors' levels were checked, which were 0.06 and 0.13 eV deeper than measured; those tests had no relaxation in the hybrid."}, "notes": ["No charge more positive than +3 was calculated, though it may reach one, so a level may be missing. Each charge's spin was chosen at a k-point that splits degenerate levels, and in PBEsol unless another came close there, so a higher one may be the true one. Only the nearest neighbours are listed, so longer bonds may be left out. An element's sites are numbered in the order in which the structure lists them.", "The remaining notes are on the crystal's structure and ground state.", "In a wide-gap oxide of Ti, V, Nb, Ta, Mo or W, the gap in r²SCAN is typically 0 to 15% below the measured edge of absorption, by our tests."], "caution": "Some of these results are doubtful; see the notes after them.", "values": {"stable_charges": null, "transition_levels": null}, "structure": {"cell": {"a": 8.397}, "sites": [["Li", "24g", 0.1211, 0.1211, 0.3937], ["Nb", "8c", 0.3594, 0.3594, 0.3594], ["O", "8c", 0.1134, 0.1134, 0.1134], ["O", "24g", 0.123, 0.123, 0.6372]], "relaxed_in": "r²SCAN", "starting_structure": "a measured one from the Crystallography Open Database"}, "ground_state": {"method": "r²SCAN", "program": "our DFT code", "energy_above_hull_meV_per_atom": 0, "magnetic_order": "none"}, "notes_on_the_results": {"notes": ["Charges from +3 to −1 were calculated, in a supercell of 128 atoms whose images lie 11.9 Å apart. There, at one mean-value k-point, away from Γ, VASP relaxed 72 defect structures with PBEsol, and then, with r²SCAN, the best at each charge that the defect held. A relaxation stops, often at its first step in the second functional, once it is predicted to gain under 4 meV more in the first or 8 meV in the second, and that gain is counted. One that runs out of steps may have up to 50 meV left. The size correction (after Kumagai and Oba) uses a static permittivity of 17.3. Each of two sites of O had its own search through the charges. The numbers here are for the site O1, on which the defect costs least in PBEsol at a charge of −1.", "The defect's levels aren't settled, since at a charge of +2 a run didn't finish or didn't settle. The study goes on without counting those runs of the defect, so none of the numbers below is settled.", "VASP then relaxed the perfect cell and five of the defect's structures in HSE06, on the same lattice. The perfect cell's atoms moved by up to 0.02 Å, which gained 0.21 eV, and the defect's structures were given the same moves beforehand. The valence-band top is the perfect cell's highest level, moved by r²SCAN's step from its k-point to the true top. The gap of 5.64 eV is HSE06's by our DFT code on r²SCAN's structure, plus the 0.13 eV by which relaxing widened it at the cell's k-point.", "As the Fermi level rises through the gap, the defect's charge goes from +3 to 0, then −1. (+3/0) lies 1.80 eV above the valence-band top and 3.84 eV below the conduction-band bottom. It takes more than one electron at once (negative U), and there the charge +2 lies 0.28 eV higher and +1 lies 0.43 eV higher. (0/−1) lies 1.94 eV above the valence-band top and 3.70 eV below the conduction-band bottom.", "Counting from the valence-band top, the study from r²SCAN's energies, in HSE06's gap of 5.51 eV on r²SCAN's structure, has (+3/0) at 1.66 eV; (0/−1) at 2.01 eV.", "At a charge of −1, it has 3 Nb at 2.08 Å and 3 Li at 2.33 Å, where O had 3 Nb at 2.15 Å and 3 Li at 2.37 Å. At a charge of 0, with one unpaired electron and 65% of the atoms' spin on one N, it has 3 Nb at 2.17 Å, 3 Li at 2.42 Å and 1 O at 2.65 Å, where O had 3 Nb at 2.15 Å, 3 Li at 2.37 Å and 1 O at 2.67 Å. At a charge of +3, with two unpaired electrons and 88% of the atoms' spin on one N and one O, it has 1 O at 1.25 Å and 3 Li at 2.23 to 2.44 Å, where O had 3 Nb at 2.15 Å and 3 Li at 2.37 Å (of which 3 Nb are now 2.53 to 2.77 Å away), and lies 0.7 Å off the site, and one O atom has moved 1.2 Å towards the defect's site.", "The defect's own relaxation in HSE06 gained 0.07 eV at +3, 0.03 eV at +2, 0.03 eV at +1, 0.01 eV at 0 and 0.00 eV at −1.", "At a charge of 0 the defect can capture an electron from the conduction-band bottom, which frees 3.70 eV. Its luminescence isn't settled, since its levels aren't, so these numbers are only for information. The atoms then move, by 2.0 amu^½ Å in mass-weighted distance, and give 1.29 eV to phonons, so the emission peaks at 2.41 eV. Of that relaxation, 0.42 eV is the correction for the cell's size, mostly for the ions' polarisation beyond it. The motion and its forces are only those within the cell. By the forces that set off that motion, the phonons' mean energy is 65 meV, and so the Huang–Rhys factor is 20. That makes the band 0.68 eV wide at half its height in the cold, and 0.74 eV at 300 K. The two states' parabolas cross 1.1 eV up, which is the classical barrier to capture without light. Any error in HSE06's gap passes into these energies.", "At a charge of +2 at least one starting structure didn't settle, or rearranged the whole cell, and is left out.", "The levels on the other site are only for information, and are from r²SCAN's energies, counted from HSE06's valence-band top. On O2 it costs 0.46 eV more in mid-gap, and has (+3/+2) at 1.42 eV; (+2/0) at 2.01 eV; (0/−1) at 2.17 eV."]}, "run_times": {"this_property": ["Our DFT code, r²SCAN single point (32 atoms, 32 k-points): 11 s on 4 vCPUs (AMD EPYC).", "Our DFT code, HSE06 single point with band energies (32 atoms, 3×3×3 k-mesh, bands at 3 k-points): 59 s on 16 vCPUs (AMD EPYC).", "Our DFT code, r²SCAN single point with band energies (32 atoms, 4×4×4 k-mesh, bands at 4 k-points): 7 s on 4 vCPUs (AMD EPYC).", "Our DFT code, r²SCAN DFPT Γ-point phonons, permittivity and Born charges with their ground state (32 atoms, 32 k-points, further k-points of its own for the field's response): 29 s on 16 vCPUs (AMD EPYC).", "pydefect, finite-size charge corrections, 81 runs: 2 to 4 s each on 4 vCPUs, summing to 3.2 min.", "Its runs, timed or not, include those on the perfect crystal, and the semilocal search for the defect's structures."]}}